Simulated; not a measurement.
{"fragment": "SiHBr2", "formula": "SiHBr2", "face": "tetragonal WSi₂(112)", "about": "Part of a network of reactions for the thermal atomic layer deposition of WSi2 on itself. The slab was cut from the crystal at rev-vdW-DF2's lattice (a = 3.226, c = 7.858 Å), and is 8.4 Å thick, with its lowest 57% of atoms held and Si outermost. In rev-vdW-DF2 it had the lowest surface energy of 19 endings of 9 low-index faces that aren't polar, each in its smallest cell, at chemical potentials midway between those of the film's equilibria with its two neighbouring solids. In rev-vdW-DF2's tests of this slab with Cl, CO and an adatom, a finer k-mesh than the energies' moved an energy of adsorption by up to 0.005 eV (0.3%), a wider cell (where the site was the same) by 0.04 eV (2.4%), and more held layers by 0.09 eV (5.5%), where the percentages are of those energies' mean size. Its outer atoms shift off their symmetric places, in patterns that lie within 0.02 eV a cell of one another. The film is taken to be this form of the crystal, though it may grow in another, or be amorphous.", "method": "Plane-wave PAW DFT. rev-vdW-DF2 made the structures and vibrations, from starts that learned potentials proposed, and r²SCAN+rVV10, optB88-vdW and RPBE are single points on those structures. optB88-vdW is close kin to rev-vdW-DF2, so their agreement shows little, and RPBE has no dispersion, so it binds large fragments too weakly. A star marks what is adsorbed. Each fragment is alone in its cell on a clean face, where a film that grows is crowded and rough. Energies are electronic, with no zero-point energy unless they say so. The slab is W24Si60, with its lowest 48 atoms held, in a cell of 1.24 nm² by 25 Å, with a dipole correction. Its k-mesh is 2×2 shifted for structures and 3×3 for energies, which are extrapolated from a Gaussian smearing of 0.2 eV. Each energy had a search for lower electronic states. rev-vdW-DF2's also tested for a magnet, and the other methods have spin only where it found one. Free molecules and solids were relaxed in rev-vdW-DF2 too, in cells and meshes of their own, and each method has one cutoff for them and the slab. Atoms count as bonded within 1.22 times the sum of their covalent radii plus 0.1 Å, and hollows of different stacking aren't told apart. Wavenumbers are with the slab held still, so by the reduced mass the stretch of a bond to one of its atoms is too low, by up to about half where that atom is much the lighter.", "search": "The learned potential PET-MAD relaxed 112 starts, which were made by docking it at random sites. It then tried 64 changes to the lowest. Another learned potential relaxed 144 more starts. DFT relaxed 5 of the proposed structures.", "known_errors": ["Against 9 binding energies of H, O and small molecules on Ru, Rh and Ir, derived from measurements, the mean absolute error was 0.33 eV (29% of the mean size) in rev-vdW-DF2, 0.49 (43%) in r²SCAN+rVV10, 0.33 (29%) in optB88-vdW and 0.29 (25%) in RPBE. In rev-vdW-DF2, all of them were too strong. RPBE's error is mostly that of NH₃ and two alkanes, which it binds too weakly or not at all. In rev-vdW-DF2, 7 differences between them of over 0.2 eV (0.61 on average) were 25% off, and 100% had the right sign. So rev-vdW-DF2 missed our pass mark (0.2 eV and 25%, with differences under 50% off and 85% right in sign). Trends between faces are barely tested. No measured case had a halogen, a precursor or a large ligand, or was on Mo or a compound.", "A random 75 early fragments were searched again, about three times as hard and from another seed. In rev-vdW-DF2 that found a state over 0.1 eV lower (3% of a mean formation energy) in 6 of them, by at most 0.8 eV. The larger ones among them had had about 50 to 65 starts on PET-MAD, where later ones have 112."], "first_starts_that_became_something_else_on_PET-MAD": {"SiHBr* + Br*": 36, "SiBr2* + H*": 4, "SiH* + 2 Br*": 2}, "formation_energy_eV": {"reaction": "2 HBr(g) + SiH4(g) → SiHBr2* + 2.5 H2(g)", "rev-vdW-DF2": -2.7, "r²SCAN+rVV10": -2.85, "optB88-vdW": -2.81, "RPBE": -1.93, "range": "0.92 eV, 36% of their mean size (0.15 eV without RPBE)", "signs": "agree"}, "in_rev-vdW-DF2": {"bonded": "Si to 1 Si", "bonds_to_the_slab_Å": {"Si2–Si(s)": [2.34]}, "own_bonds_Å": {"Br1–Si2": 2.25, "Si2–H3": 1.49, "Si2–Br4": 2.25}, "bader_charge_e": -0.19, "bader_charges_e": {"Br1": -0.66, "Si2": 1.74, "H3": -0.61, "Br4": -0.66}, "work_function_eV": {"clean": 4.63, "with_it": 4.86}, "largest_move_of_a_slab_atom_Å": 0.07, "wavenumbers_cm-1": "13 19 20 63 68 125 279 385 413 661 700 2137", "poses_and_their_eV_above_it_on_the_structures_mesh": [["Si to 1 Si", 0.0], ["Si to 1 Si", 0.03]], "structure_Å": "Br1 0.00 0.00 3.04; Si2 -2.14 0.23 2.40; H3 -2.93 -0.76 3.19; Br4 -2.88 2.27 2.99; Si(s) -2.18 0.09 0.06"}, "doubts": ["Some of these results are doubtful; see the notes after them."], "notes_on_the_results": {"doubts": ["In DFT 2 of its 5 starts didn't stay whole, and the lowest of those became SiHBr* + Br*, so this minimum may be a high and short-lived one, whose energy is no guide to how strongly the face binds it."]}, "run_times": ["a search for a fragment's poses with the learned potential PET-MAD (88 atoms): 397 s on 16 vCPUs (Intel Xeon).", "relaxations with a learned potential, and not DFT (88 atoms): 22 s on one shared H100.", "rev-vdW-DF2 relaxation of a slab, 6 runs (84 to 88 atoms): 26 to 367 s each on 16 vCPUs (AMD EPYC, Intel Xeon).", "rev-vdW-DF2 single point on a slab, with a search for lower electronic states, 3 runs (84 to 88 atoms): 16 to 210 s each on 16 vCPUs (AMD EPYC).", "r²SCAN+rVV10 single point on a slab, with a search for lower electronic states, 2 runs (84 to 88 atoms): 82 to 256 s each on 16 vCPUs (AMD EPYC, Intel Xeon).", "optB88-vdW single point on a slab, with a search for lower electronic states, 2 runs (84 to 88 atoms): 29 to 33 s each on 16 vCPUs (AMD EPYC).", "RPBE single point on a slab, with a search for lower electronic states, 2 runs (84 to 88 atoms): 19 to 36 s each on 16 vCPUs (AMD EPYC, Intel Xeon).", "rev-vdW-DF2 force constants of an adsorbate by finite differences in the DFT code (88 atoms): 223 s on 16 vCPUs (AMD EPYC)."]}